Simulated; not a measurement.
{"formula": "Tl2AgU2Te6", "space_group": "C2/m", "property": "effective masses", "method": {"name": "r²SCAN+rVV10 without spin–orbit coupling or phonons, as the bare bands' conductivity masses, averaged over each edge's carriers at 300 K", "program": "The DFT code and BoltzTraP2 26.3.1", "known_error": "We have no test on magnets or on bands as narrow as its holes', whose masses depend strongly on the functional, and whose real carriers often hop as small polarons."}, "notes": ["A carrier's mass is the harmonic mean over directions.", "The distance to the next band is the least at one k-point, among the states within 0.1 eV of the edge.", "The masses are averaged over magnetic domains.", "The moments are held in their order, which a real crystal may have lost at 300 K. Another order, even of nearly the same energy, can halve or double a heavy mass.", "In reality an actinide's 5f bands are much changed by spin–orbit coupling and by correlation, which are left out, so the figures for any edge that is made of them are only a rough guide.", "The remaining notes are on the crystal's structure and ground state.", "A partly filled 5f shell has several states in r²SCAN, and a calculation can end in one that is up to 0.1 eV per atom above the lowest, with another gap and another ranking of the magnetic orders.", "The ground state's moments on uranium are the spins alone, without the orbital moments that spin–orbit coupling brings. The real moments on uranium, and their order, may be quite different, or they may vanish.", "r²SCAN+rVV10 can choose the wrong magnetic order, or give one to a crystal that really has none."], "caution": "Some of these results are doubtful; see the notes after them.", "structure": {"cell": {"a": 7.524, "b": 12.84, "c": 8.438, "beta": 106.79}, "sites": [["Tl", "4g", 0, 0.1653, 0], ["Ag", "2c", 0, 0, 0.5], ["U", "4h", 0, 0.3315, 0.5], ["Te", "4i", 0.276, 0, 0.2836], ["Te", "8j", 0.2425, 0.1686, 0.7179]], "relaxed_in": "r²SCAN+rVV10", "starting_structure": "a calculated one from the Alexandria database"}, "values": {"electron_mass_mₑ": 1.1, "electron_masses_by_direction_mₑ": {"at 8° from a": 0.62, "along b": 1.5, "at 8° from the normal to the ab plane": 2.6}, "electron_density_of_states_mass_mₑ": 1.8, "effective_density_of_conduction_states_at_300_K_per_cm3": 6.1e+19, "distance_to_the_next_conduction_band_of_its_spin_eV": 0.04, "hole_mass_mₑ": 4.2, "hole_masses_by_direction_mₑ": {"along [101]": 3.2, "at 7° from [10−1]": 4.9, "along b": 5.1}, "hole_density_of_states_mass_mₑ": 4.2, "effective_density_of_valence_states_at_300_K_per_cm3": 2.2e+20, "distance_to_the_next_valence_band_of_its_spin_eV": 0.16}, "ground_state": {"method": "r²SCAN+rVV10", "program": "dft", "energy_above_hull_meV_per_atom": 99, "magnetic_order": "antiferromagnetic"}, "notes_on_the_results": {"notes": ["HSE06 puts a band edge in another valley, so the masses may differ from these.", "The magnetic cell is twice as large as the crystal's primitive cell. That folds the bands, so the next band can be the same one, brought from another wavevector.", "The remaining notes are on the crystal's structure and ground state.", "In its magnetic order, a distortion strains the crystal by up to 0.3% and shifts atoms by up to 0.01 Å, which is averaged out in the structure that is given.", "The ground state's band edges weren't searched for again with spin–orbit coupling, so its gap with that may be too wide.", "In r²SCAN+rVV10, a gap as narrow as this crystal's is often half the real one, or less."]}, "run_times": {"this_property": ["r²SCAN+rVV10 single point with band energies, 6 runs (22 atoms, 120 k-points, spin-polarised): from 2.5 min (bands at 1 k-point) to 8.4 min (bands at 279 k-points) on 16 vCPUs (Intel Xeon), summing to 34 min.", "BoltzTraP2, band interpolation and Boltzmann transport (22 atoms, 22 bands, 539 irreducible k-points): 12 s on 4 vCPUs (AMD EPYC).", "Together these used 9.1 vCPU-hours."]}}